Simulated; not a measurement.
{"material": "amorphous Ge₃₆Sb₃₄Te₃₀", "nominal_atomic_percent": {"Ge": 36.0, "Sb": 34.0, "Te": 30.0}, "how_its_cells_were_made": "A learned potential (a NEP) cooled 6 melts of about 100 atoms (starting temperature 1200 K) at 0.7 K/ps, under 0.3 GPa, and another, PET-MAD, annealed them. VASP, in r²SCAN+rVV10 without spin, then relaxed each glass's atoms and volume at 0 K. The melts were cooled under a load, which was chosen to bring six trial glasses near their measured densities. So fast a quench leaves more disorder than a real glass has, and the composition may really crystallise or unmix.", "cell": "Number 3 of 6. One cell's values scatter about the glass's.", "atoms_in_the_cell": {"Ge": 36, "Sb": 34, "Te": 30}, "structure": {"method": "A learned potential's quench, last relaxed in r²SCAN+rVV10 by our DFT code.", "cubic_cell_side_angstrom": 14.46, "positions_angstrom": {"Ge": [[3.72, 7.13, 13.8], [2.06, 12.22, 1.66], [2.5, 5.92, 4.08], [9.99, 3.06, 3.6], [2.53, 10.7, 5.23], [8.14, 4.67, 3.31], [2.28, 5.14, 14.16], [4.86, 4.08, 2.09], [1.82, 11.78, 9.28], [10.33, 7.07, 11.42], [8.71, 6.4, 4.98], [0.34, 7.08, 3.67], [12.31, 2.43, 13.11], [12.71, 10.29, 13.57], [2.86, 9.45, 13.3], [12.42, 7.06, 10.13], [13.19, 0.7, 10.04], [5.47, 6.84, 12.09], [9.18, 4.82, 11.74], [5.45, 0.03, 1.77], [7.81, 14.4, 5.21], [12.67, 14.15, 1.11], [0.19, 1.46, 7.47], [11.68, 13.85, 4.87], [4.67, 9.63, 4.72], [4.75, 7.15, 4.15], [5.75, 0.98, 4.15], [2.14, 1.56, 9.02], [4.27, 0.9, 7.95], [2.93, 12.98, 6.05], [3.89, 11.19, 0.34], [0.31, 5.76, 7.5], [14.42, 7.18, 11.59], [6.13, 10.52, 1.41], [3.69, 0.85, 5.56], [0.43, 9.34, 12.69]], "Sb": [[9.48, 13.31, 3.42], [2.23, 4.03, 2.15], [8.09, 6.3, 1.06], [3.0, 3.77, 10.19], [9.34, 10.27, 14.39], [3.64, 3.16, 12.94], [5.3, 6.68, 1.54], [11.61, 1.26, 6.83], [11.45, 8.52, 3.59], [10.03, 8.8, 7.96], [12.39, 4.07, 4.37], [12.4, 4.83, 8.6], [6.49, 4.36, 12.13], [11.99, 11.53, 6.14], [8.14, 12.83, 7.43], [8.56, 8.91, 10.56], [10.94, 13.26, 8.25], [1.4, 2.27, 5.18], [0.51, 11.01, 3.46], [2.07, 0.57, 13.68], [9.23, 10.61, 5.86], [4.39, 7.64, 9.7], [8.79, 0.8, 12.19], [10.24, 11.03, 11.69], [1.74, 6.33, 9.8], [12.79, 9.26, 8.65], [12.66, 6.06, 2.32], [6.48, 6.62, 6.51], [6.68, 1.83, 8.69], [5.89, 4.55, 9.31], [13.88, 7.96, 6.11], [11.28, 6.18, 6.06], [5.9, 3.69, 4.49], [2.55, 4.6, 6.41]], "Te": [[5.95, 0.96, 11.22], [5.69, 11.81, 3.76], [7.65, 12.56, 0.5], [3.85, 10.14, 10.93], [9.75, 2.68, 10.17], [11.78, 14.39, 12.39], [0.48, 13.22, 7.15], [6.09, 9.41, 6.94], [0.21, 12.63, 14.26], [6.93, 8.72, 13.23], [11.74, 10.76, 1.72], [13.97, 11.02, 10.76], [4.52, 12.75, 8.14], [10.32, 3.91, 14.0], [9.02, 2.23, 5.95], [9.73, 1.14, 1.82], [13.89, 14.23, 3.57], [11.27, 7.81, 13.74], [1.78, 9.37, 7.33], [8.62, 8.38, 3.07], [2.74, 0.28, 2.14], [8.1, 12.77, 11.07], [13.78, 3.2, 11.05], [4.19, 13.16, 13.07], [14.23, 5.66, 13.71], [1.3, 14.28, 10.8], [13.77, 2.17, 0.76], [6.12, 2.38, 0.58], [8.41, 5.89, 8.59], [1.29, 8.74, 1.87]]}}, "density": {"method": "The volume that VASP's r²SCAN+rVV10 gave after the learned potential's quench.", "known_error": "It was about 4% under the measured density in 32 chalcogenide glasses and films.", "g_per_cm3": 5.81}, "thermal_conductivity": {"method": "Calculated by the harmonic theory of Allen and Feldman, in r²SCAN+rVV10 without spin, by our plane-wave PAW DFT code. That relaxed the cell's atoms again at its volume, to 0.003 eV/Å, and found its force constants by perturbation theory, at 300 eV and Γ. They were interpolated to 4×4×4 wavevectors. The long-ranged forces of the Born charges are left out in this cell, where the filled and empty levels at that k-point, which may be a defect's, lie within 0.5 eV, and the levels there are smeared by 0.05 eV. A mode's diffusivity sums its couplings to the others by the heat flux, and we gave that sum's delta function a Gaussian's standard deviation of 0.35 meV, which is four spacings of the lower half of the modes. The modes have Bose–Einstein statistics, and the structure is frozen at every temperature. Anharmonicity, the long free paths of sound waves, any electrons' heat and a film's interfaces are left out.", "known_error": "It usually reads low, and it failed its check on changes. For about 35 chalcogenide glasses and films at room temperature, it gave a median of about 0.75 of the measured value, and 0.6 to 1.15 for eight in ten. Most bulk selenides read about 0.7, as did Ge₂Sb₂Te₅, the best-measured film, while one laboratory's films and two Te-rich glasses mostly read high. It followed the changes among bulk Ge–Ga–Se glasses, but among like tellurides it did worse than assuming none. Other temperatures are unchecked, and many such glasses soften or crystallise below 600 K.", "at_300_k_w_per_m_k": 0.176, "along_x_y_and_z_at_300_k_w_per_m_k": [0.176, 0.177, 0.174], "by_temperature_w_per_m_k": {"100 K": 0.163, "150 K": 0.17, "200 K": 0.173, "250 K": 0.175, "300 K": 0.176, "400 K": 0.176, "500 K": 0.177, "600 K": 0.177}}, "run_times": ["r²SCAN+rVV10 relaxation, perturbation theory and Allen–Feldman sums in our DFT code (100 atoms): 1,135 s on 16 vCPUs (AMD EPYC)."]}